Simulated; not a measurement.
{"film": "amorphous In–Ga–Zn oxide (In:Ga:Zn = 4:1:1)", "defect": "an oxygen vacancy", "method": "Plane-wave PAW DFT in VASP 6.6.1, with the potentials In_d, Ga_d_GW, Zn, O and H, at 450 eV, in a periodic amorphous cell of about 72 metal atoms, made self-consistent at the one k-point (¼, ¼, ¼). Each run begins with a rough one in PBEsol, which in a charged cell gives a BRMIX warning, as it starts from neutral atoms. Every run is a single point at a structure that r²SCAN relaxed in our DFT code, in a cell that a learned potential had quenched. A defect's structure is a minimum from a search about one site. It needn't be the lowest there, nor its charge the stable one. The cell has one defect for about 100 O, and a uniform background cancels any charge. Its O are matched to the perfect film's by the least movement, which also names any vacant site, and a distance from the defect is from the nearest of that site and its H. The O K edge is the absorption of X-rays by one O's 1s electron, in the dipole approximation, as the mean of three polarisations. The cell is made self-consistent, without spin, with a whole 1s electron or half of one taken from that O and from the cell, in the meta-GGA r²SCAN or LAK. With that density held, the empty levels are found at four special k-points. A line's energy is its level, plus the cost in total energy of the whole hole in the same functional, plus one constant for each method, which puts crystalline ZnO's highest peak at 537.6 eV, the median of seven published spectra, which span 1.1 eV. Lines are Gaussians, 1 eV wide at half height, and there are no vibrations or excitations of a second electron. Everything is for 528 to 548 eV. The edge is where the cross-section first reaches 0.25 Mb, the mean energy is weighted by it, and a peak is a maximum that stands out by 3% of the highest. An initial-state shift is the depth of r²SCAN's 1s level with no hole, less the mean in the perfect cell. For that, the levels of the half of the atoms that lie furthest from the defect are aligned with the perfect cell's. The O is the hydroxyl's, or at a vacancy the one within 4 Å whose level the vacancy changes most, up or down. It's compared with the O at the same site of the perfect film. A film's spectrum would be the mean over all its O. In, Ga and Zn count as bonded to O within 2.65, 2.35 and 2.5 Å, and to H within 2.45, 2.2 and 2.25, and H to O within 1.3.", "film's_making": "The film is modelled by 7 cubic, periodic and stoichiometric cells of 174 atoms, with no surface and no hydrogen of their own. A learned potential cooled each from a melt, at 10 K/ps from 1,900 to 700 K, at no pressure. 1 more of this film's cells was dropped for beginning to crystallise. r²SCAN relaxed the cells to zero pressure, though a cube keeps a shear stress of about 1 GPa, and aged them: it put a vacancy (neutral, and +2) or a proton at each O, or a hydride beside each metal atom, relaxed, undid that and relaxed again, and kept any form that was over 0.04 eV lower with no O–O or metal–metal bond. A wider search can still find lower ones. A sputtered or ALD film isn't made so, and its structure may differ.", "known_errors": "At three sites in r²SCAN with a whole hole, a 3×3×3 mesh in place of the four k-points changed the cross-section by 1% on average, and moved the edge and peaks by at most 0.1 eV, though a faint peak can come or go. No larger cell was tried, and no second code has repeated a spectrum.", "lab_check": "Six measured peaks of crystalline β-Ga₂O₃, In₂O₃ and Mg(OH)₂ were compared with our nearest ones. On the scale that we had fixed beforehand, from the highest peaks of ZnO and MgO, r²SCAN's with a whole hole were 1.0 eV off on average, or 30% of the peaks' spacing, which misses our bar of 15%. That matched different peaks of MgO, so after seeing the spectra we set the scale here on ZnO alone. On it the miss is 0.5 eV (15%) with a whole hole in either functional, which is no fresh test. Half a hole does as well on the oxides, but gives no separate first peak in the hydroxide. The heights weren't checked, and we found no measured spectrum of a film like these or of a defect.", "series": "O K edges: oxygen vacancies in amorphous In–Ga–Zn oxide (In:Ga:Zn = 4:1:1)", "cell": {"name": "cell 1, site 126", "atoms_with_no_defect": "In48 Ga12 Zn12 O102", "side_Å": 13.16, "film's_density_g/cm³": 6.37}, "charge": "0", "metals_about_the_vacant_site_in_the_perfect_film": "InGaZn2", "atoms_within_4_Å_of_the_defect_or_described_below,_by_their_numbers_in_this_cell,_xyz_in_Å": "the vacant site: 0.00 0.00 0.00; Ga 59: -1.30 0.57 0.67; In 27: 0.90 -1.17 0.78; Zn 65: 1.13 0.38 -2.04; Zn 70: -1.69 -0.50 -1.82; O 91: -0.67 1.08 -2.28; O 109: 1.70 -1.45 -1.36; O 113: -2.81 -0.25 -0.19; O 147: -1.82 2.32 0.23; O 140: 2.83 -0.41 1.11; O 157: -1.72 0.72 2.45; O 77: -1.02 -2.34 -1.85; O 74: 2.12 2.38 0.74; O 101: 0.28 -3.14 0.95; Zn 63: -0.73 -0.67 3.31; O 104: 0.94 -1.51 3.19; O 79: 2.80 1.20 -2.03; Zn 60: 0.60 -2.17 -2.96; Zn 61: -1.80 2.85 -1.61; In 24: 3.65 1.04 -0.10; O 141: -2.62 -2.51 1.37; In 31: -1.47 -3.60 0.03", "O": "atom 109", "is": "the most changed O within 4 Å", "neighbours_(and_how_many_O_each_metal_has)": "Ga at 1.86 Å (4 O), Zn at 2.03 Å (4 O), Zn at 2.07 Å (4 O), In at 2.30 Å (4 O)", "from_the_defect_Å": 2.62, "in_the_perfect_film": "Ga at 1.80 Å (4 O), Zn at 1.97 Å (4 O), In at 2.13 Å (6 O)", "moved_from_there_Å": 0.56, "initial-state_shift_in_r²SCAN_eV": 0.43, "of_which_the_change_from_the_perfect_film_eV": 0.7, "absorption_in_the_perfect_film": {"cross-section_in_Mb_at_every_0.5_eV_from_528_eV": {"r²SCAN, whole hole": "0.00 0.00 0.00 0.00 0.00 0.01 0.04 0.09 0.19 0.32 0.53 0.73 0.87 0.93 0.99 1.05 1.08 1.01 0.88 0.77 0.80 0.83 0.71 0.54 0.45 0.44 0.42 0.37 0.36 0.35 0.33 0.29 0.25 0.26 0.28 0.28 0.28 0.28 0.28 0.30 0.34", "r²SCAN, half a hole": "0.00 0.00 0.00 0.00 0.01 0.04 0.07 0.13 0.19 0.29 0.42 0.55 0.70 0.87 0.99 1.04 1.14 1.18 1.07 1.01 1.09 1.14 1.04 0.78 0.65 0.61 0.53 0.49 0.48 0.47 0.40 0.32 0.31 0.33 0.33 0.33 0.31 0.31 0.31 0.35 0.40", "LAK, whole hole": "0.00 0.00 0.00 0.00 0.00 0.01 0.04 0.10 0.19 0.33 0.52 0.72 0.85 0.93 0.98 1.05 1.08 1.01 0.87 0.74 0.76 0.79 0.69 0.53 0.44 0.43 0.41 0.36 0.35 0.33 0.32 0.28 0.24 0.25 0.27 0.27 0.26 0.26 0.28 0.29 0.33"}, "peaks_in_eV_(and_Mb)": {"r²SCAN, whole hole": "535.9 (1.09), 538.4 (0.84)", "r²SCAN, half a hole": "536.3 (1.18), 538.5 (1.14)", "LAK, whole hole": "535.9 (1.08), 538.4 (0.80)"}, "edge_eV": {"r²SCAN, whole hole": 532.25, "r²SCAN, half a hole": 532.33, "LAK, whole hole": 532.24}, "mean_energy_eV": {"r²SCAN, whole hole": 538.26, "r²SCAN, half a hole": 538.62, "LAK, whole hole": 538.22}}, "absorption_with_the_defect": {"cross-section_in_Mb_at_every_0.5_eV_from_528_eV": {"r²SCAN, whole hole": "0.00 0.00 0.00 0.00 0.00 0.01 0.03 0.07 0.16 0.33 0.60 0.99 1.17 1.04 0.97 1.00 1.00 0.89 0.75 0.68 0.65 0.64 0.62 0.60 0.56 0.51 0.47 0.41 0.38 0.37 0.36 0.36 0.36 0.35 0.33 0.30 0.29 0.32 0.35 0.38 0.43", "r²SCAN, half a hole": "0.00 0.00 0.00 0.00 0.01 0.03 0.06 0.12 0.21 0.34 0.54 0.77 0.93 1.11 1.21 1.13 1.09 1.05 0.93 0.91 0.92 0.83 0.80 0.80 0.75 0.67 0.58 0.52 0.50 0.47 0.45 0.44 0.43 0.40 0.37 0.34 0.36 0.38 0.41 0.47 0.48", "LAK, whole hole": "0.00 0.00 0.00 0.00 0.00 0.01 0.03 0.08 0.17 0.35 0.63 1.01 1.13 0.98 0.92 0.96 0.98 0.88 0.74 0.65 0.61 0.59 0.57 0.57 0.55 0.50 0.46 0.40 0.36 0.35 0.35 0.35 0.35 0.34 0.32 0.30 0.29 0.32 0.35 0.38 0.42"}, "peaks_in_eV_(and_Mb)": {"r²SCAN, whole hole": "533.9 (1.17), 535.8 (1.01)", "r²SCAN, half a hole": "535.0 (1.21)", "LAK, whole hole": "533.9 (1.14), 535.8 (0.98)"}, "edge_eV": {"r²SCAN, whole hole": 532.29, "r²SCAN, half a hole": 532.17, "LAK, whole hole": 532.25}, "mean_energy_eV": {"r²SCAN, whole hole": 538.43, "r²SCAN, half a hole": 538.7, "LAK, whole hole": 538.4}}, "change_from_the_perfect_film_eV": {"edge": {"r²SCAN, whole hole": 0.04, "r²SCAN, half a hole": -0.15, "LAK, whole hole": 0.02}, "mean energy": {"r²SCAN, whole hole": 0.17, "r²SCAN, half a hole": 0.07, "LAK, whole hole": 0.18}}, "run_times": ["r²SCAN ground state, with core levels and field gradients, in VASP, 2 runs (173 to 174 atoms): 475 to 591 s each on 16 vCPUs (Intel Xeon).", "r²SCAN single point with a core hole, and its absorption at that density, in VASP, 2 runs (173 to 174 atoms): 2,161 to 2,213 s each on 16 vCPUs (AMD EPYC).", "r²SCAN single point with half a core hole, and its absorption at that density, in VASP, 2 runs (173 to 174 atoms): 1,902 to 2,333 s each on 16 vCPUs (AMD EPYC).", "LAK single point with a core hole, and its absorption at that density, in VASP, 2 runs (173 to 174 atoms): 2,083 to 2,736 s each on 16 vCPUs (AMD EPYC).", "LAK ground state, with core levels and field gradients, in VASP, 2 runs (173 to 174 atoms): 767 to 956 s each on 16 vCPUs (AMD EPYC, Intel Xeon)."]}